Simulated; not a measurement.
{"series": "Ions by the loss of Me from BMeₙ(NMe3), in the gas", "what_changes": "the number of Me ligands, n", "about": "These values are gathered from the members' own records, and the series may have further members that aren't given here. A pair of members is compared in the methods that have both. The methods disagree on it if two put it in opposite orders, each by more than any stated margin, and it's otherwise too close to tell if one is within that margin. Signs are counted likewise. A percentage is null where the mean size is within the margin. Agreement between methods doesn't show that they're right.", "quantities": [{"quantity": "the threshold at 0 K of dissociative attachment, with the electron on what is lost, in eV", "methods_and_checks": ["A threshold is the least energy that an electron has to bring for the parts at rest, with no barrier or resonance calculated, and a negative one means that the step gives out energy. Single points in PySCF, in a triple-zeta basis with diffuse functions (quadruple zeta for CCSD(T)), on ωB97X-D3(BJ) structures, with a shared spin–orbit shift and, unless the value is vertical, zero-point energy. A member may never have been made. Each ion has the lowest form that any start reached. Other isomers weren't searched for, and may lie lower. Thresholds of attachment aren't checked against measurements."], "members": [{"member": "e⁻ + BMe(NMe3) → B(NMe3) + CH3⁻", "ωB97M-V": 3.6, "PBE0-D3(BJ)": 3.54, "r²SCAN-D4": 3.41, "B2GP-PLYP-D3(BJ)": 3.52, "CCSD(T)": 3.48}, {"member": "e⁻ + BMe2(NMe3) → BMe(NMe3) + CH3⁻", "ωB97M-V": 3.57, "PBE0-D3(BJ)": 3.94, "r²SCAN-D4": 3.92, "B2GP-PLYP-D3(BJ)": 3.73, "CCSD(T)": 3.56}, {"member": "e⁻ + BMe3(NMe3) → BMe2(NMe3) + CH3⁻", "ωB97M-V": 4.09, "PBE0-D3(BJ)": 3.94, "r²SCAN-D4": 3.78, "B2GP-PLYP-D3(BJ)": 4.0, "CCSD(T)": 3.99}], "agreement": {"margin": 0.05, "all methods": {"on_each_member's_sign": {"agree": 3, "disagree": 0}, "on_each_pair's_order": {"agree": 1, "disagree": 1, "too_close_to_tell": 1}}, "PBE0-D3(BJ) against ωB97M-V": {"on_each_member's_sign": {"agree": 3, "disagree": 0}, "on_each_pair's_order": {"agree": 1, "disagree": 0, "too_close_to_tell": 2}, "mean_difference": 0.0533, "mean_absolute_difference_as_percent_of_the_mean_size": 5.2, "mean_absolute_difference_in_changes_between_members_as_percent_of_their_mean_size": 100.0}, "r²SCAN-D4 against ωB97M-V": {"on_each_member's_sign": {"agree": 3, "disagree": 0}, "on_each_pair's_order": {"agree": 1, "disagree": 1, "too_close_to_tell": 1}, "mean_difference": -0.05, "mean_absolute_difference_as_percent_of_the_mean_size": 7.5, "mean_absolute_difference_in_changes_between_members_as_percent_of_their_mean_size": 126.9}, "B2GP-PLYP-D3(BJ) against ωB97M-V": {"on_each_member's_sign": {"agree": 3, "disagree": 0}, "on_each_pair's_order": {"agree": 2, "disagree": 0, "too_close_to_tell": 1}, "mean_difference": -0.00333, "mean_absolute_difference_as_percent_of_the_mean_size": 2.9, "mean_absolute_difference_in_changes_between_members_as_percent_of_their_mean_size": 48.1}, "CCSD(T) against ωB97M-V": {"on_each_member's_sign": {"agree": 3, "disagree": 0}, "on_each_pair's_order": {"agree": 2, "disagree": 0, "too_close_to_tell": 1}, "mean_difference": -0.0767, "mean_absolute_difference_as_percent_of_the_mean_size": 2.0, "mean_absolute_difference_in_changes_between_members_as_percent_of_their_mean_size": 21.2}}}, {"quantity": "the threshold at 0 K of dissociative ionisation, in eV", "methods_and_checks": ["A threshold is the least energy that an electron has to bring for the parts at rest, with no barrier or resonance calculated, and a negative one means that the step gives out energy. Single points in PySCF, in a triple-zeta basis with diffuse functions (quadruple zeta for CCSD(T)), on ωB97X-D3(BJ) structures, with a shared spin–orbit shift and, unless the value is vertical, zero-point energy. A member may never have been made. Each ion has the lowest form that any start reached. Other isomers weren't searched for, and may lie lower. The check that follows covers only the members that are marked as within it. On 16 measured thresholds of dissociative ionisation (of halomethanes, three hydrides and three carbonyls), ωB97M-V is off by a mean of 0.25 eV (2.1%), which passes the limit of 3% that was set beforehand, as do its trends."], "members": [{"member": "e⁻ + BMe(NMe3) → B(NMe3)⁺ + CH3 + 2 e⁻", "ωB97M-V": 8.7, "PBE0-D3(BJ)": 8.81, "r²SCAN-D4": 8.73, "B2GP-PLYP-D3(BJ)": 8.63, "CCSD(T)": 8.64}, {"member": "e⁻ + BMe2(NMe3) → BMe(NMe3)⁺ + CH3 + 2 e⁻", "ωB97M-V": 8.92, "PBE0-D3(BJ)": 8.89, "r²SCAN-D4": 8.75, "B2GP-PLYP-D3(BJ)": 8.76, "CCSD(T)": 8.95}, {"member": "e⁻ + BMe3(NMe3) → BMe2(NMe3)⁺ + CH3 + 2 e⁻", "ωB97M-V": 8.21, "PBE0-D3(BJ)": 8.13, "r²SCAN-D4": 8.0, "B2GP-PLYP-D3(BJ)": 8.08, "CCSD(T)": 8.27}], "agreement": {"margin": 0.05, "all methods": {"on_each_member's_sign": {"agree": 3, "disagree": 0}, "on_each_pair's_order": {"agree": 2, "disagree": 0, "too_close_to_tell": 1}}, "PBE0-D3(BJ) against ωB97M-V": {"on_each_member's_sign": {"agree": 3, "disagree": 0}, "on_each_pair's_order": {"agree": 3, "disagree": 0}, "mean_difference": 0.0, "mean_absolute_difference_as_percent_of_the_mean_size": 0.9, "mean_absolute_difference_in_changes_between_members_as_percent_of_their_mean_size": 26.8}, "r²SCAN-D4 against ωB97M-V": {"on_each_member's_sign": {"agree": 3, "disagree": 0}, "on_each_pair's_order": {"agree": 2, "disagree": 0, "too_close_to_tell": 1}, "mean_difference": -0.117, "mean_absolute_difference_as_percent_of_the_mean_size": 1.6, "mean_absolute_difference_in_changes_between_members_as_percent_of_their_mean_size": 33.8}, "B2GP-PLYP-D3(BJ) against ωB97M-V": {"on_each_member's_sign": {"agree": 3, "disagree": 0}, "on_each_pair's_order": {"agree": 3, "disagree": 0}, "mean_difference": -0.12, "mean_absolute_difference_as_percent_of_the_mean_size": 1.4, "mean_absolute_difference_in_changes_between_members_as_percent_of_their_mean_size": 12.7}, "CCSD(T) against ωB97M-V": {"on_each_member's_sign": {"agree": 3, "disagree": 0}, "on_each_pair's_order": {"agree": 3, "disagree": 0}, "mean_difference": 0.01, "mean_absolute_difference_as_percent_of_the_mean_size": 0.6, "mean_absolute_difference_in_changes_between_members_as_percent_of_their_mean_size": 16.9}}}]}